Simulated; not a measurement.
{"formula": "Ti2NiRu", "space_group": "P4/mmm", "property": "relaxed structure and formation energy", "method": {"name": "r²SCAN", "program": "dft", "known_error": "On magnetic metals in our tests, it missed measured formation enthalpies by 0.08 eV per atom and volumes by 2% on average. Its competing phases and elements may have used any of our builds. Put on one zero, their energies agreed within 0.13 meV per atom in nine of ten, but about one magnetic run in fifty ended in another state."}, "notes": ["A learned potential took the relaxation's first steps, and DFT finished it. No distortion of lower symmetry was looked for, except any that an order of spins or orbitals brings, so the crystal may be unstable against one.", "The hull is built from a list of measured and predicted phases of these elements, in the same method. Most of those were relaxed by a learned potential and then loosely by DFT, which in a few left the potential's cell as it was.", "In our tests the cohesive energies of 22 transition metals missed by 0.4 eV per atom on average, and a compound carries its elements' errors in proportion.", "The states at the Fermi level are averaged over about 0.1 eV.", "The formation energy is relative to ω-Ti (lower in r²SCAN than its usual form), ferromagnetic fcc Ni and hcp Ru."], "caution": "Some of these results are doubtful; see the notes after them.", "values": {"formation_energy_eV_per_atom": -0.566, "energy_above_hull_meV_per_atom": 54, "cohesive_energy_eV_per_atom": 5.64, "band_gap_eV": 0.0, "states_at_fermi_level_per_eV_per_atom": 0.55, "unenhanced_sommerfeld_coefficient_mJ_per_K2_per_mol_of_atoms": 1.31, "density_g_per_cm3": 7.59, "volume_Å3_per_atom": 13.98, "magnetic_order": "antiferromagnetic", "kind_of_order_is_decided_in_this_method": true, "net_moment_μB_per_formula_unit": 0.0, "dimensions_of_bonding": 3, "is_polar": false, "nearest_neighbours_Å": {"Ti–Ni": 2.63, "Ti–Ru": 2.63}, "neighbours": {"Ti": "4 Ni at 2.63 Å, 4 Ru at 2.63 Å and 6 Ti (4 at 3.02 and 2 at 3.07 Å)", "Ni": "8 Ti at 2.63 Å, 4 Ru at 3.02 Å and 2 Ni at 3.07 Å", "Ru": "8 Ti at 2.63 Å, 4 Ni at 3.02 Å and 2 Ru at 3.07 Å"}, "lowest_mixture_of_other_formulas": [{"formula": "TiNi", "space_group": "Cmcm", "share_of_atoms": 0.5, "formation_energy_eV_per_atom": -0.4, "structure_is_from": "the Materials Project"}, {"formula": "TiRu", "space_group": "Pm-3m", "share_of_atoms": 0.5, "formation_energy_eV_per_atom": -0.839, "structure_is_from": "the Materials Project"}], "energy_above_that_mixture_meV_per_atom": 54}, "structure": {"cell": {"a": 4.268, "c": 3.07}, "sites": [["Ti", "2e", 0, 0.5, 0.5], ["Ni", "1a", 0, 0, 0], ["Ru", "1c", 0.5, 0.5, 0]], "relaxed_in": "r²SCAN", "before_relaxation": {"source": "a calculated one from the Alexandria database", "space_group": "P4/mmm", "cell": {"a": 4.297, "c": 3.076}, "sites": [["Ti", "2e", 0, 0.5, 0.5], ["Ni", "1a", 0, 0, 0], ["Ru", "1c", 0.5, 0.5, 0]]}}, "notes_on_the_results": {"notes": ["Another structure of this formula, one built by analogy with a form of Ti₂TcNi, in space group Fm-3m, lies 10 meV per atom above the crystal.", "Only some starts reach its moments, and DFT often gives such a metal moments that the real one lacks, so this one's may not be real."]}, "run_times": {"relaxation_and_ground_state": ["The learned potential PET-OMat, first guess at the structure, which DFT may not use (4 atoms): 10 s on 4 vCPUs (AMD EPYC).", "r²SCAN single point, 17 runs: from 6 s (4 atoms, 512 k-points, light settings) to 31 s (8 atoms, 256 k-points, spin-polarised, light settings) on 4 vCPUs (Intel Xeon), summing to 4.6 min.", "r²SCAN single point (8 atoms, 768 k-points, spin-polarised): 21 s on 16 vCPUs (Intel Xeon).", "r²SCAN relaxation, 2 runs (4 atoms, 648 k-points, spin-polarised): 40 s (6 steps) and 42 s (5 steps) on 4 vCPUs (Intel Xeon).", "r²SCAN relaxation, 6 runs (spin-polarised): from 9 s (8 atoms, 360 k-points, 4 steps) to 36 s (4 atoms, 3,630 k-points, 5 steps) on 16 vCPUs, summing to 2.2 min.", "r²SCAN single point with band energies (8 atoms, 768 k-points, bands at 346 k-points, spin-polarised): 33 s on 16 vCPUs (Intel Xeon).", "Together these used 74 vCPU-minutes."]}}